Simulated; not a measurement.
{"material": "amorphous SiO₂/largely crystalline HfO₂ with an oxide layer of 75% Pm and 25% Mg", "family": "dipole layers between amorphous silica and largely crystalline hafnia", "design": {"dopant": "Pm", "codopant": "Mg", "share": 25}, "added_cations_1e14_per_cm2": {"Mg": 1.81, "Pm": 5.44}, "method": "Learned potentials made this structure. NEP89 quenched the two films, and PET-MAD relaxed them, and then, with every mass set to 25 u, melted the middle of the stack at 5000 K, held it at 3200 K for 4.5 ps, cooled it to 1400 K in 9 ps and then to 100 K, and relaxed it. r²SCAN in our DFT code at 500 eV (PAW, Γ point, dipole correction) then relaxed it for up to 12 steps, towards 0.12 eV/Å. Atoms tagged 0 stayed where the potentials put them, and those tagged 2 moved as one body. The undoped stacks' and crystalline oxides' values were calculated beforehand in our DFT code, with the same PAW files. A threshold shift is the vacuum step of a blank, which is the same stack with a layer of HfO₂, less this stack's. The learned potential is poor for open 4f shells, so it melted La in place of Pm, and only the DFT relaxation tells the two apart. There Pm is trivalent, with its 4f electrons held in the core, so their levels are left out of the gap.", "check_against_measurements": "This method missed its check: for six elements, differences between mean shifts were 0.32 V off, where 0.25 was allowed and predicting no change gives 0.44. That supports a large change's direction, and not its size. The other quantities are unchecked. No measured shift was compared for Pm.", "limits": "There is no silicon channel, gate metal or fixed charge, and the layer was put at the interface by hand. The potentials have no explicit long-range electrostatics. PET-MAD's energies favour large dipoles more than r²SCAN's do, so it probably exaggerates differences between layers. The slab's free faces can set its gap. The melt's height is fixed by an assumed volume for each oxide, which the added thickness mostly repeats.", "note": "This is one small glass. Its step scatters from glass to glass by 0.6 to 1.2 V, depending on the layer, so only the mean of many is a prediction. A state's shares are as our DFT code divides it among the atoms, and another division would give other shares.", "caution": "Some of these results are doubtful; see the notes after them.", "zero_of_the_shifts": "The blank only adds HfO₂ to HfO₂, which should shift nothing, yet its vacuum step lies 0.26 ± 0.05 V from that of the stack with no layer, for an unknown cause. So the zero of these shifts is unsure by about that much, and those from the blank were mostly more negative than the measured ones.", "threshold_shift_of_all_cells_V": {"mean": -0.619, "standard_error": 0.078, "cells": 128, "mean_from_the_stack_with_no_layer": -0.355}, "r2SCAN": {"vacuum_step_hafnia_less_silica_eV": -1.742, "slab_gap_eV": 4.195, "highest_filled_state_shares": {"Si": 0.0, "O": 0.95, "Hf": 0.04, "Pm": 0.0, "Mg": 0.0}, "lowest_empty_state_shares": {"Si": 0.02, "O": 0.44, "Hf": 0.3, "Pm": 0.24, "Mg": 0.0}, "threshold_shift_V": -0.563, "largest_force_left_eV_per_angstrom": 0.044, "dopants": {"Mg": {"effective_coordination_number": 4.68, "oxygen_bond_angstrom": 2.075, "share_of_its_oxygens_on_Si": 0.33, "share_of_its_oxygens_on_Hf": 0.56}, "Pm": {"effective_coordination_number": 5.3, "oxygen_bond_angstrom": 2.346, "share_of_its_oxygens_on_Si": 0.5, "share_of_its_oxygens_on_Hf": 0.54}}, "Si_O_Si_bridges": 41, "oxygens_on_one_Si": 14, "O_O_bonds": 0}, "structure_from_the_learned_potentials": {"cell_angstrom": [10.5, 10.5, 29.0], "elements": "Si O Si Si Si O O Si O O Si O O O O O Si O Si O O O O Si O Si Si O O O O Si O O O Si Si Si O O O Si Si Si Si O Si O O O O O O Si O O Si O O O O O O O O O Si O O Si O O Hf Hf O O O O Hf O Hf O O O O O O O Hf O O O O Hf Hf O O O Hf Hf O O Hf Hf O O O Hf O O O O O O O Hf Hf O Hf O O O O O O O O Hf O Hf O Hf Hf O O Hf O Hf O Hf O Hf Hf O Pm Mg O O Pm O Pm Pm O O O O O Mg O Pm O O Pm", "tags": "0001010000011000011101010110001101000011101101101010110000110100111010112122212111221112112122221221222122112211222122111122111212112112212211111111111111111111111", "positions_angstrom": [[4.517, 4.554, 6.138], [3.075, 4.313, 6.832], [4.161, 9.939, 6.156], [6.297, 8.632, 11.968], [8.043, 7.101, 6.221], [4.237, 0.716, 10.192], [4.951, 3.144, 5.482], [3.866, 0.668, 8.636], [1.1, 3.578, 8.498], [8.564, 9.489, 8.587], [5.426, 1.963, 6.499], [9.86, 8.554, 10.737], [2.111, 0.92, 14.489], [9.339, 2.092, 8.227], [1.422, 2.11, 6.391], [8.844, 5.83, 5.625], [1.598, 0.598, 6.972], [6.924, 8.921, 13.462], [1.642, 10.263, 13.356], [4.588, 1.355, 12.772], [9.036, 8.365, 6.283], [6.05, 7.044, 11.905], [6.899, 2.22, 7.064], [0.234, 3.419, 13.533], [2.257, 0.732, 8.45], [5.973, 5.613, 11.149], [8.731, 9.584, 10.218], [7.51, 6.721, 7.719], [4.508, 1.939, 7.853], [8.569, 0.456, 6.33], [5.354, 5.012, 17.453], [9.644, 1.011, 12.392], [5.689, 4.797, 7.245], [1.98, 8.957, 14.275], [2.621, 10.382, 5.936], [6.006, 6.187, 8.018], [9.541, 4.578, 6.34], [8.461, 1.982, 6.845], [4.87, 9.349, 11.907], [5.821, 5.974, 9.584], [7.266, 9.181, 10.802], [9.264, 9.726, 7.12], [7.97, 7.792, 14.061], [4.649, 4.904, 15.935], [1.624, 3.633, 6.945], [9.177, 0.516, 10.904], [10.016, 7.287, 11.736], [5.227, 0.574, 5.684], [4.774, 4.737, 11.714], [0.638, 4.596, 6.081], [8.719, 7.186, 12.757], [5.017, 7.252, 7.297], [0.024, 10.292, 13.12], [4.078, 0.241, 11.735], [9.304, 4.631, 7.974], [4.519, 5.859, 5.147], [5.155, 7.275, 5.67], [0.322, 10.137, 7.164], [7.386, 4.788, 11.437], [9.06, 8.414, 15.058], [6.736, 7.377, 5.286], [0.322, 9.723, 16.525], [4.384, 8.617, 5.249], [4.37, 9.854, 7.795], [0.304, 2.191, 12.448], [9.538, 3.499, 10.387], [9.004, 4.699, 11.328], [8.979, 3.137, 5.823], [0.872, 7.148, 12.522], [10.008, 3.449, 8.859], [9.72, 6.006, 10.758], [1.608, 4.248, 13.564], [3.664, 2.913, 22.332], [1.902, 6.524, 19.567], [8.907, 1.502, 21.847], [3.666, 1.54, 23.807], [1.916, 4.03, 22.03], [3.689, 2.673, 20.159], [0.165, 2.916, 22.328], [7.117, 2.696, 20.127], [5.407, 1.302, 19.817], [9.496, 4.356, 12.865], [5.412, 1.502, 21.846], [3.662, 6.8, 23.778], [2.5, 0.308, 17.877], [6.804, 9.583, 16.36], [7.182, 0.162, 19.957], [1.919, 9.287, 22.018], [5.445, 6.526, 19.685], [5.345, 2.54, 18.133], [7.164, 4.361, 23.851], [4.153, 6.357, 15.438], [3.661, 4.358, 23.853], [0.167, 8.17, 22.299], [5.412, 5.508, 23.416], [8.912, 4.028, 22.036], [0.163, 2.526, 20.273], [3.67, 9.596, 23.837], [8.917, 0.246, 23.424], [10.489, 9.095, 18.427], [5.412, 4.028, 22.041], [0.166, 4.361, 23.845], [7.167, 8.167, 22.303], [3.559, 3.901, 18.37], [0.163, 6.8, 23.77], [5.41, 6.755, 21.824], [2.204, 5.404, 17.959], [7.117, 9.273, 18.452], [5.421, 9.285, 22.021], [1.916, 6.76, 21.82], [0.285, 0.111, 19.657], [8.83, 7.736, 18.096], [7.161, 1.542, 23.808], [0.168, 9.598, 23.837], [0.166, 1.542, 23.798], [8.986, 1.359, 19.716], [3.668, 8.168, 22.3], [7.161, 6.801, 23.779], [7.14, 3.699, 18.169], [3.647, 0.107, 20.084], [3.493, 3.77, 16.207], [10.146, 3.057, 15.001], [8.908, 6.757, 21.821], [7.171, 9.597, 23.842], [7.191, 5.354, 19.448], [3.709, 7.851, 20.128], [8.824, 10.367, 18.096], [1.916, 5.508, 23.409], [8.216, 4.814, 16.846], [7.161, 2.914, 22.334], [0.072, 7.879, 20.153], [2.158, 10.115, 16.013], [8.914, 5.508, 23.411], [1.878, 8.167, 18.28], [7.141, 7.895, 20.144], [5.419, 0.246, 23.425], [1.92, 1.504, 21.845], [8.904, 6.512, 19.775], [8.916, 9.285, 22.019], [1.92, 0.246, 23.423], [5.386, 10.442, 18.268], [1.928, 1.403, 19.711], [3.714, 9.228, 18.579], [5.44, 7.833, 18.122], [3.786, 3.429, 13.179], [5.437, 7.858, 15.999], [0.016, 5.464, 19.385], [8.458, 1.394, 13.404], [0.204, 4.103, 17.293], [1.923, 2.761, 18.24], [5.321, 1.026, 16.181], [1.679, 6.587, 14.558], [7.181, 6.726, 15.013], [2.49, 10.426, 12.004], [3.818, 5.355, 19.826], [8.87, 2.653, 18.209], [0.066, 5.997, 15.92], [8.807, 6.738, 16.317], [5.498, 4.14, 14.751], [8.832, 0.204, 15.523], [3.93, 9.24, 16.345], [7.205, 2.103, 16.063], [7.804, 3.889, 14.657]]}, "structure_after_r2SCAN": {"cell_angstrom": [10.5, 10.5, 29.0], "elements": "Si O Si Si Si O O Si O O Si O O O O O Si O Si O O O O Si O Si Si O O O O Si O O O Si Si Si O O O Si Si Si Si O Si O O O O O O Si O O Si O O O O O O O O O Si O O Si O O Hf Hf O O O O Hf O Hf O O O O O O O Hf O O O O Hf Hf O O O Hf Hf O O Hf Hf O O O Hf O O O O O O O Hf Hf O Hf O O O O O O O O Hf O Hf O Hf Hf O O Hf O Hf O Hf O Hf Hf O Pm Mg O O Pm O Pm Pm O O O O O Mg O Pm O O Pm", "tags": "0001010000011000011101010110001101000011101101101010110000110100111010112122212111221112112122221221222122112211222122111122111212112112212211111111111111111111111", "positions_angstrom": [[4.517, 4.554, 6.138], [3.075, 4.313, 6.832], [4.161, 9.939, 6.156], [6.245, 8.556, 11.887], [8.043, 7.101, 6.221], [4.3, 0.743, 10.175], [4.951, 3.144, 5.482], [3.866, 0.668, 8.636], [1.1, 3.578, 8.498], [8.564, 9.489, 8.587], [5.426, 1.963, 6.499], [9.874, 8.587, 10.695], [2.131, 0.877, 14.311], [9.339, 2.092, 8.227], [1.422, 2.11, 6.391], [8.844, 5.83, 5.625], [1.598, 0.598, 6.972], [6.874, 8.923, 13.361], [1.647, 10.223, 13.188], [4.608, 1.227, 12.812], [9.036, 8.365, 6.283], [5.994, 6.968, 11.903], [6.899, 2.22, 7.064], [0.381, 3.422, 13.37], [2.257, 0.732, 8.45], [5.956, 5.529, 11.149], [8.698, 9.57, 10.202], [7.51, 6.721, 7.719], [4.508, 1.939, 7.853], [8.569, 0.456, 6.33], [5.524, 4.955, 17.13], [9.664, 1.032, 12.313], [5.689, 4.797, 7.245], [2.056, 8.893, 14.048], [2.621, 10.382, 5.936], [6.006, 6.187, 8.018], [9.541, 4.578, 6.34], [8.461, 1.982, 6.845], [4.81, 9.26, 11.798], [5.858, 5.927, 9.583], [7.237, 9.096, 10.738], [9.264, 9.726, 7.12], [7.995, 7.864, 13.946], [4.86, 4.878, 15.611], [1.624, 3.633, 6.945], [9.091, 0.518, 10.88], [9.999, 7.278, 11.634], [5.227, 0.574, 5.684], [4.765, 4.609, 11.65], [0.638, 4.596, 6.081], [8.704, 7.204, 12.65], [5.017, 7.252, 7.297], [0.024, 10.295, 13.023], [4.091, 0.196, 11.685], [9.304, 4.631, 7.974], [4.519, 5.859, 5.147], [5.155, 7.275, 5.67], [0.322, 10.137, 7.164], [7.391, 4.74, 11.496], [9.144, 8.491, 14.862], [6.736, 7.377, 5.286], [0.475, 9.731, 16.286], [4.384, 8.617, 5.249], [4.37, 9.854, 7.795], [0.348, 2.183, 12.296], [9.512, 3.488, 10.374], [8.998, 4.711, 11.285], [8.979, 3.137, 5.823], [0.873, 7.079, 12.366], [10.008, 3.449, 8.859], [9.641, 6.021, 10.647], [1.78, 4.214, 13.357], [3.845, 2.792, 22.005], [2.091, 6.428, 19.216], [9.088, 1.381, 21.52], [3.847, 1.419, 23.479], [2.097, 3.91, 21.703], [3.849, 2.583, 19.817], [0.346, 2.795, 22.0], [7.301, 2.588, 19.759], [5.577, 1.228, 19.493], [9.618, 4.39, 12.79], [5.593, 1.381, 21.519], [3.842, 6.679, 23.45], [2.689, 0.234, 17.618], [7.017, 9.655, 16.106], [7.358, 0.062, 19.673], [2.1, 9.166, 21.691], [5.64, 6.397, 19.326], [5.475, 2.441, 17.79], [7.345, 4.24, 23.524], [4.253, 6.299, 15.128], [3.842, 4.237, 23.525], [0.348, 8.049, 21.971], [5.593, 5.388, 23.089], [9.094, 3.906, 21.708], [0.361, 2.432, 19.961], [3.851, 9.475, 23.509], [9.098, 0.125, 23.097], [10.669, 9.006, 18.149], [5.593, 3.907, 21.713], [0.347, 4.24, 23.518], [7.348, 8.046, 21.975], [3.723, 3.797, 18.011], [0.344, 6.679, 23.443], [5.591, 6.634, 21.497], [2.381, 5.314, 17.606], [7.302, 9.193, 18.186], [5.602, 9.164, 21.694], [2.097, 6.639, 21.493], [0.476, 0.012, 19.376], [9.004, 7.676, 17.808], [7.342, 1.421, 23.48], [0.349, 9.477, 23.509], [0.347, 1.42, 23.47], [9.19, 1.282, 19.402], [3.849, 8.047, 21.973], [7.342, 6.68, 23.452], [7.368, 3.529, 17.762], [3.83, 0.003, 19.808], [3.726, 3.686, 15.79], [10.348, 3.03, 14.846], [9.089, 6.636, 21.494], [7.352, 9.476, 23.514], [7.385, 5.254, 19.076], [3.881, 7.732, 19.801], [9.006, 10.307, 17.834], [2.097, 5.388, 23.082], [8.437, 4.726, 16.491], [7.342, 2.793, 22.006], [0.27, 7.761, 19.836], [2.323, 10.046, 15.771], [9.095, 5.387, 23.084], [2.063, 8.091, 17.941], [7.313, 7.781, 19.831], [5.6, 0.125, 23.098], [2.101, 1.383, 21.518], [9.067, 6.398, 19.446], [9.097, 9.164, 21.692], [2.1, 0.125, 23.095], [5.561, 10.35, 17.997], [2.102, 1.332, 19.382], [3.901, 9.146, 18.306], [5.622, 7.766, 17.809], [3.91, 3.325, 13.186], [5.566, 7.793, 15.704], [0.181, 5.376, 19.004], [8.524, 1.461, 13.371], [0.381, 4.098, 16.978], [2.065, 2.696, 17.882], [5.549, 0.864, 15.945], [1.87, 6.531, 14.255], [7.251, 6.81, 14.934], [2.478, 10.427, 11.835], [4.0, 5.244, 19.472], [9.16, 2.613, 17.92], [0.299, 6.003, 15.648], [9.008, 6.677, 16.03], [5.752, 4.167, 14.433], [9.018, 0.193, 15.416], [4.146, 9.236, 16.034], [7.394, 2.124, 15.956], [7.984, 3.71, 14.432]]}, "notes_on_the_results": {"known_limit": "Where our DFT code holds a lanthanide's 4f shell in the core, it uses pslibrary's PAW files with an added f projector. That projector was set by agreement with VASP, so a repeat in VASP isn't wholly independent. "}, "run_times": ["melt and quench of 2 cells with the learned potential PET-MAD, 64 runs (163 atoms): 2,687 to 6,973 s each on 4 vCPUs (AMD EPYC, Intel Xeon).", "r²SCAN relaxation in our DFT code, 128 runs (163 atoms): 160 to 1,145 s each on 16 vCPUs (AMD EPYC, Intel Xeon).", "HSE06 single point in our DFT code, 4 runs (163 atoms): 549 to 961 s each on 16 vCPUs (AMD EPYC, Intel Xeon)."]}